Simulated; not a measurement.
{"formula": "PaBr4F", "space_group": "I4/m", "property": "Bader charges", "method": {"name": "r²SCAN+rVV10, with Bader's analysis of the density", "program": "our DFT code", "known_error": "In our tests on over 100 crystals, our DFT code's and VASP's mean charges of an element differed by 0.01 e in the median, and by about 0.3 e at most, in perchlorates, where our DFT code's match a calculation with all the electrons."}, "notes": ["A Bader charge is not an oxidation state: in a salt it's usually smaller, and in an alloy it also counts how the atoms share the space.", "Our own script averages the atoms' charges, and gives any maximum of the density on a bond between two like atoms of a non-metal or metalloid to those atoms.", "The values leave out spin–orbit coupling.", "The remaining notes are on the crystal's structure and ground state.", "Few compounds of Pa have been made, so a missing competing phase is likelier than usual.", "Where empty 5f levels set the gap, that in r²SCAN+rVV10 can be far narrower than a hybrid functional's, and we haven't tested it against measurement.", "With spin–orbit coupling a gap in r²SCAN+rVV10 is usually too narrow, so it needn't be nearer the real one than the gap without."], "structure": {"cell": {"a": 9.303, "c": 4.502}, "sites": [["Pa", "2a", 0, 0, 0], ["Br", "8h", 0.0756, 0.2753, 0], ["F", "2b", 0, 0, 0.5]], "relaxed_in": "r²SCAN+rVV10", "starting_structure": "a calculated one from the Alexandria database"}, "values": {"mean_charges_e": {"Pa": 2.62, "Br": -0.47, "F": -0.74}, "mean_basin_volumes_Å3": {"Pa": 18.4, "Br": 40.1, "F": 16.2}}, "ground_state": {"method": "r²SCAN+rVV10", "program": "our DFT code", "energy_above_hull_meV_per_atom": 15, "magnetic_order": "none"}, "run_times": {"this_property": ["Our DFT code, r²SCAN+rVV10 single point with Bader charges (6 atoms, 192 k-points): 43 s on 4 vCPUs (Intel Xeon)."]}}